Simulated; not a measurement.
{"step": "Al(CH3CH(CH2)CH3)2(CH2CHCH2)* → Al(CH3CH(CH2)CH3)2* + CH2CHCH2*", "abbreviations": {"CH3CH(CH2)CH3": "isobutyl, C4H9"}, "face": "CoAl(110)", "about": "Part of a network of reactions for the thermal atomic layer deposition of CoAl on itself. The slab was cut from the crystal at rev-vdW-DF2's lattice (a = 2.839 Å), and is 6.2 Å thick, with its lowest 50% of atoms held and Al and Co outermost. It's the face that NiAl and RhAl have lowest in rev-vdW-DF2, and its surface energy is 5% above that of CoAl's own lowest, (210), at the middle of the film's range of chemical potentials. In rev-vdW-DF2's tests of this slab with Cl, CO and an adatom, a finer k-mesh than the energies' moved an energy of adsorption by up to 0.02 eV (0.8%), a wider cell (where the site was the same) by 0.006 eV (0.3%), and more held layers by 0.04 eV (1.9%), where the percentages are of those energies' mean size. The clean slab has no moment in rev-vdW-DF2, but r²SCAN+rVV10 has a magnetic state that is 41 meV an atom lower, which isn't used.", "method": "Plane-wave PAW DFT in our DFT code. rev-vdW-DF2 made the structures and vibrations, from starts that learned potentials proposed, and r²SCAN+rVV10, optB88-vdW and RPBE are single points on those structures. optB88-vdW is close kin to rev-vdW-DF2, so their agreement shows little, and RPBE has no dispersion, so it binds large fragments too weakly. A star marks what is adsorbed. Each fragment is alone in its cell on a clean face, where a film that grows is crowded and rough. Energies are electronic, with no zero-point energy unless they say so. The slab is Al56Co56, with its lowest 56 atoms held, in a cell of 1.60 nm² by 25 Å, with a dipole correction. Its k-mesh is 2×2 shifted for structures and 2×2 shifted for energies, which are extrapolated from a Gaussian smearing of 0.2 eV. Each energy had a search for lower electronic states. rev-vdW-DF2's also tested for a magnet, and the other methods have spin only where it found one. Wavenumbers are with the slab held still, so by the reduced mass the stretch of a bond to one of its atoms is too low, by up to about half where that atom is much the lighter. Reactants and products are each at their lowest found, and apart, from runs that aren't among those timed here. Free molecules and solids were relaxed in rev-vdW-DF2 too, in cells and meshes of their own, and each method has one cutoff for them and the slab. Atoms count as bonded within 1.22 times the sum of their covalent radii plus 0.1 Å, and hollows of different stacking aren't told apart.", "search": "The learned potential PET-MAD began 32 scans, and refined the lowest, which it also tried at 24 other places. Another learned potential climbed from 32 copies of the lowest tops. DFT tried 3 of the lowest paths, and a lower one may exist. Moves between sites and conformers are taken to be faster than the step. One calculator jumped between all these structures, which is the likely cause of any warning on its trajectory's energy.", "known_errors": ["Against 15 barriers of small molecules on Ru, Rh, Ir and NiAl, derived from measurements (three are those of functionals that match molecular beams, one of them RPBE), the mean absolute error was 0.41 eV (46% of the mean size) in rev-vdW-DF2, 0.50 (55%) in r²SCAN+rVV10, 0.35 (39%) in optB88-vdW and 0.16 (18%) in RPBE. On average rev-vdW-DF2 put the 7 from the gas 0.56 eV (77%) too low, the 5 splittings on the surface 0.29 eV (31%) too low and the 3 recombinations 0.28 eV (22%) too high. In rev-vdW-DF2, 29 differences between them of over 0.2 eV (0.87 on average) were 58% off, and 86% had the right sign. So rev-vdW-DF2 missed our pass mark (0.2 eV and 25%, with differences under 50% off and 85% right in sign). RPBE met it. Trends between faces are barely tested. No measured case had a halogen, a precursor or a large ligand, or was on Mo or a silicide.", "In all 26 whole reactions that were checked against tabulated enthalpies (of metal halides, carbonyls and RuO₄), all four methods put the way from the gaseous precursor to the film too far uphill, by a mean 1.6 to 1.9 eV a molecule (47% to 57% of the mean size). Their spread doesn't show this error, and how it's shared among the steps is unknown.", "A random 162 steps were searched again on PET-MAD alone, about three times as hard and from another seed. In rev-vdW-DF2 its top was over 0.1 eV lower (about 14% of a typical barrier) in 24, and that much higher in 11. Only 10 of the lower ones were converged saddles that lead to the products, and those were at most 0.5 eV lower.", "As a test of the program alone, VASP made r²SCAN+rVV10 single points on the same structures for 1099 steps of smaller fragments without spin. Its barriers differed from our DFT code's by a mean 0.004 eV (0.6% of their mean size), and by at most 0.03."], "outcome": "On the lowest proposed path DFT found no saddle, and its start relaxed straight to the products. The top is no stationary point: DFT relaxed it with its reacting coordinates held where PET-MAD's path was highest, and with springs on any other bond within the adsorbate that was about to part.", "top_above_the_reactants_eV": {"r²SCAN+rVV10": 0.08, "RPBE": -0.03}, "top_above_the_free_molecule_eV": {"r²SCAN+rVV10": -3.37, "optB88-vdW": -2.97, "RPBE": -0.96, "signs": "agree"}, "reaction_energy_eV": {"rev-vdW-DF2": -0.21, "r²SCAN+rVV10": -0.26, "optB88-vdW": -0.24, "RPBE": -0.18, "range": "0.08 eV, 36% of their mean size (0.05 eV without RPBE)", "signs": "agree"}, "rates": {"about": "By transition-state theory, at kT/h over the highest in free energy of the top and the two sides, with no tunnelling, diffusion or count of equivalent paths. Where two fragments meet, a constant is per site, and is to be multiplied by both coverages. The adsorbate's atoms vibrate harmonically on a rigid slab, with imaginary modes and those under 50 cm⁻¹ raised to that, which understates the entropy of what is loosely bound.", "°C": [200, 300, 400], "forward": {"rev-vdW-DF2_zero_point_change_to_the_top_eV": -0.04, "rev-vdW-DF2_prefactor_over_the_top_at_300_°C_per_s": "6.9e+12", "log10_rate_constant_per_s": {"rev-vdW-DF2": [12.5, 12.6, 12.7], "r²SCAN+rVV10": [12.4, 12.5, 12.6], "optB88-vdW": [12.4, 12.5, 12.6], "RPBE": [13.0, 13.1, 13.1], "range": [0.6, 0.6, 0.5], "range_without_RPBE": [0.1, 0.1, 0.1]}}, "backward": {"rev-vdW-DF2_zero_point_change_to_the_top_eV": -0.01, "rev-vdW-DF2_prefactor_over_the_top_at_300_°C_per_s": "6.5e+12", "log10_rate_constant_per_s": {"rev-vdW-DF2": [10.0, 10.5, 10.9], "r²SCAN+rVV10": [9.4, 10.0, 10.4], "optB88-vdW": [9.6, 10.2, 10.6], "RPBE": [10.8, 11.3, 11.6], "range": [1.4, 1.3, 1.2], "range_without_RPBE": [0.6, 0.5, 0.5]}}, "from_the_gas": {"about": "Of an ideal gas that is trapped at every collision, and then either leaves or takes this step, on 15 sites a nm².", "collisions_per_site_and_s_at_10_Pa": [6000.0, 5400.0, 5000.0], "log10_chance_per_collision": {"rev-vdW-DF2": [0.0, 0.0, 0.0], "r²SCAN+rVV10": [0.0, 0.0, 0.0], "optB88-vdW": [0.0, 0.0, 0.0], "RPBE": [0.0, 0.0, -0.1], "range": [0.0, 0.0, 0.1], "range_without_RPBE": [0.0, 0.0, 0.0]}}}, "in_rev-vdW-DF2": {"apart": {"Al(CH3CH(CH2)CH3)2(CH2CHCH2)*": "Al to 2 Al and 2 Co; C to 1 Co (×3)", "Al(CH3CH(CH2)CH3)2*": "Al to 1 Co", "CH2CHCH2*": "C to 1 Co (×3)"}, "along_the_path": {"top": {"eV_against_the_top_on_the_structures_mesh": 0.0, "parting_Al1–C33_Å": 3.6, "bonded": "Al to 1 Al and 1 Co; C to 1 Al and 1 Co (×2); C to 1 Co"}, "after": {"eV_against_the_top_on_the_structures_mesh": -0.08, "parting_Al1–C33_Å": 3.0, "bonded": "Al to 1 Al and 1 Co; C to 1 Co (×3)"}}, "at_the_top": {"bonds_to_the_slab_Å": {"Al1–Co(s)": [2.35], "Al1–Al(s)": [2.97], "C28–Co(s)": [2.1], "C28–Al(s)": [2.49], "C31–Co(s)": [1.99], "C33–Co(s)": [2.14], "C33–Al(s)": [2.44]}, "own_bonds_Å": {"Al1–C2": 2.01, "C2–C5": 1.53, "C5–C7": 1.53, "C5–C11": 1.53, "Al1–C15": 2.03, "C15–C18": 1.53, "C18–H19": 1.15, "C18–C20": 1.53, "C18–C24": 1.53, "C28–C31": 1.44, "C31–C33": 1.47}, "bader_charge_e": -0.23, "bader_charges_e": {"Al1": 1.97, "C2": -0.66, "C5": 0.08, "C7": 0.02, "C11": 0.01, "C15": -0.65, "C18": 0.07, "C20": 0.01, "C24": 0.02, "C28": -0.31, "C31": -0.13, "C33": -0.35}, "work_function_eV": {"clean": 5.01, "with_it": 4.44}, "d_band_centre_of_the_bonded_atoms_when_clean_eV": -0.72, "largest_move_of_a_slab_atom_Å": 0.21, "wavenumbers_cm-1": "62i 37 40 51 53 57 66 84 97 124 134 155 163 181 194 210 236 242 261 265 274 320 323 338 370 380 415 417 421 515 528 570 589 603 662 756 797 805 852 879 892 903 927 930 934 937 940 972 985 989 1012 1025 1039 1113 1133 1139 1141 1153 1160 1175 1177 1219 1244 1284 1290 1321 1341 1343 1357 1359 1361 1373 1383 1407 1418 1425 1426 1435 1439 1443 1444 1449 2325 2754 2847 2869 2870 2898 2902 2909 2909 2914 2917 2919 2920 2961 2966 2982 2983 2987 2988 2989 2990 2991 3002", "structure_Å": "Al1 0.00 0.00 2.13; C2 0.79 -1.37 3.36; H3 0.40 -2.37 3.09; H4 0.41 -1.16 4.38; C5 2.32 -1.41 3.41; H6 2.69 -1.60 2.37; C7 2.85 -2.58 4.25; H8 2.54 -2.48 5.30; H9 2.47 -3.54 3.87; H10 3.96 -2.62 4.23; C11 2.91 -0.08 3.87; H12 2.57 0.16 4.89; H13 2.60 0.75 3.21; H14 4.01 -0.10 3.88; C15 -1.30 1.20 3.12; H16 -2.31 0.76 2.99; H17 -1.05 1.02 4.19; C18 -1.38 2.71 2.91; H19 -1.48 2.91 1.78; C20 -0.11 3.42 3.36; H21 0.01 3.32 4.45; H22 0.79 2.98 2.89; H23 -0.13 4.49 3.11; C24 -2.63 3.34 3.53; H25 -2.68 4.42 3.34; H26 -3.55 2.87 3.14; H27 -2.62 3.19 4.63; C28 -5.12 -3.33 1.83; H29 -5.70 -2.46 2.18; H30 -5.56 -4.27 2.19; C31 -3.68 -3.21 1.91; H32 -3.10 -4.02 2.35; C33 -3.04 -1.89 1.77; H34 -3.66 -1.07 2.18; H35 -2.03 -1.84 2.23; Al(s) -1.80 0.85 -0.09; Co(s) 0.52 0.05 -0.16; Al(s) -6.44 -2.37 -0.05; Co(s) -4.14 -3.28 -0.03; Al(s) -4.13 -0.70 -0.06; Co(s) -1.89 -1.68 -0.03"}}, "notes": ["Whatever has over nine atoms other than H is in a wider cell than the rest. Each energy is taken against its own cell's clean slab.", "No barrier was sought between the gas and its adsorbed state.", "In RPBE the top lies below the reactants or the products, so the barrier is only the rise to the higher of those."], "doubts": ["Some of these results are doubtful; see the notes after them."], "notes_on_the_results": {"doubts": ["Al(CH3CH(CH2)CH3)2(CH2CHCH2)* had the program's warning on its electronic state: unconfirmed nonmagnetic state.", "Al(CH3CH(CH2)CH3)2(CH2CHCH2)* is 0.27 eV higher in rev-vdW-DF2 in the lowest pose found with no bond past the usual limit."]}, "run_times": ["a search for a fragment's poses with the learned potential PET-MAD (147 atoms): 1,492 s on 16 vCPUs (AMD EPYC).", "a search for a step's saddles with the learned potential PET-MAD (147 atoms): 1,522 s on 16 vCPUs (Intel Xeon).", "rev-vdW-DF2 search for a saddle and its ends in our DFT code, with the learned potential PET-MAD choosing the steps, 2 runs (147 atoms): 642 to 947 s each on 16 vCPUs (AMD EPYC).", "rev-vdW-DF2 relaxation of a slab in our DFT code (112 atoms): 90 s on 16 vCPUs (AMD EPYC).", "rev-vdW-DF2 single point on a slab in our DFT code, with a search for lower electronic states, 3 runs (112 to 147 atoms): 39 to 2,466 s each on 16 vCPUs (AMD EPYC, Intel Xeon).", "r²SCAN+rVV10 single point on a slab in our DFT code, with a search for lower electronic states, 2 runs (112 to 147 atoms): 194 to 229 s each on 16 vCPUs (AMD EPYC).", "optB88-vdW single point on a slab in our DFT code, with a search for lower electronic states, 2 runs (112 to 147 atoms): 59 to 103 s each on 16 vCPUs (AMD EPYC, Intel Xeon).", "RPBE single point on a slab in our DFT code, with a search for lower electronic states, 2 runs (112 to 147 atoms): 37 to 48 s each on 16 vCPUs (AMD EPYC, Intel Xeon).", "searches for saddles and their ends with a learned potential, and not DFT (147 atoms): 10 s on one shared H100.", "rev-vdW-DF2 force constants of an adsorbate by finite differences in our DFT code, 6 runs (147 atoms): 895 to 3,485 s each on 16 vCPUs (AMD EPYC, Intel Xeon)."]}